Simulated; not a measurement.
{"formula": "Hf3N4", "space_group": "C2/m", "property": "relaxed structure and formation energy", "method": {"name": "r²SCAN", "program": "dft", "known_error": "On compounds other than oxides and halides in our tests, it missed measured formation enthalpies by 0.06 eV per atom and volumes by 1.6% on average. Its competing phases and elements may have used any of our builds. Put on one zero, their energies agreed within 0.13 meV per atom in nine of ten, but about one magnetic run in fifty ended in another state."}, "notes": ["A learned potential took the relaxation's first steps, and DFT finished it. No distortion of lower symmetry was looked for, except any that an order of spins or orbitals brings, so the crystal may be unstable against one.", "The values with spin–orbit coupling rest on a further run, with no atom moved. All the others leave it out.", "The hull is built from a list of measured and predicted phases of these elements, in the same method. Most of those were relaxed by a learned potential and then loosely by DFT, which in a few left the potential's cell as it was.", "In our tests the cohesive energies of 22 transition metals missed by 0.4 eV per atom on average, and a compound carries its elements' errors in proportion.", "A label such as Hf1 counts that element's sites, in the structure's order.", "The formation energy is relative to hcp Hf and N₂ molecules.", "The gap in r²SCAN is typically 20 to 30% too narrow, by our tests."], "caution": "Some of these results are doubtful; see the notes after them.", "values": {"formation_energy_eV_per_atom": -1.875, "energy_above_hull_meV_per_atom": 0, "cohesive_energy_eV_per_atom": 7.34, "band_gap_eV": 1.3, "gap_is_direct": false, "least_direct_gap_eV": 1.33, "density_g_per_cm3": 10.69, "volume_Å3_per_atom": 13.13, "magnetic_order": "none", "formation_energy_with_spin_orbit_eV_per_atom": -1.871, "band_gap_with_spin_orbit_eV": 1.31, "least_direct_gap_with_spin_orbit_eV": 1.34, "dimensions_of_bonding": 3, "is_polar": false, "nearest_neighbours_Å": {"Hf–N": 2.1}, "neighbours": {"Hf1": "6 N (2 at 2.16 and 4 at 2.23 Å) and 8 Hf (2 at 3.18, 2 at 3.20 and 4 at 3.30 Å) [HfN₆ octahedron, angles 84 to 96°]", "Hf2": "6 N at 2.10 to 2.33 Å and 9 Hf at 3.15 to 3.39 Å [HfN₆ octahedron, uneven bonds, angles 82 to 109°]", "N1": "4 Hf (1 at 2.10, 2 at 2.12 and 1 at 2.16 Å)", "N2": "5 Hf (2 at 2.23, 2 at 2.29 and 1 at 2.33 Å)"}, "lowest_mixture_of_other_formulas": [{"formula": "Hf4N5", "space_group": "I4/m", "share_of_atoms": 0.964, "formation_energy_eV_per_atom": -1.855, "structure_is_from": "Alexandria"}, {"formula": "N2", "space_group": "Pa-3", "share_of_atoms": 0.036, "formation_energy_eV_per_atom": -0.016, "structure_is_from": "the Materials Project"}], "energy_above_that_mixture_meV_per_atom": -86}, "measured": ["Measured on Hf3N4 (I-43d): band gap 1.8 eV (at an unstated temperature, by x-ray absorption and emission).", "Measured on Hf3N4 (cubic Th3P4 type, I-43d): band gap 1.8 eV (nearly direct; spectroscopy combined with theory, soft X-ray spectroscopy).", "Measured on Hf3N4 (I-43d): band gap 2.05 eV (soft X-ray absorption and emission spectroscopy).", "Measured on Hf3N4 (cubic (c-Hf3N4), I-43d): density 13.06 g/cm³.", "Measured on Hf3N4 (I-43d): volume 10.75 Å³/atom (diffraction)."], "structure": {"cell": {"a": 10.579, "b": 3.201, "c": 5.631, "beta": 105.48}, "sites": [["Hf", "2a", 0, 0, 0], ["Hf", "4i", 0.2272, 0, 0.7262], ["N", "4i", 0.1547, 0, 0.3401], ["N", "4i", 0.3799, 0, 0.1098]], "relaxed_in": "r²SCAN", "before_relaxation": {"source": "a calculated one from the Open Quantum Materials Database", "space_group": "C2/m", "cell": {"a": 10.563, "b": 3.196, "c": 5.625, "beta": 105.4}, "sites": [["Hf", "2a", 0, 0, 0], ["Hf", "4i", 0.2279, 0, 0.7269], ["N", "4i", 0.1542, 0, 0.3405], ["N", "4i", 0.3798, 0, 0.1099]]}}, "notes_on_the_results": {"notes": ["Through its 6 N, Hf1 shares edges with 8 Hf, and corners with 6 Hf (Hf–N–Hf 154 to 173°). Through its 6 N, Hf2 shares edges with 9 Hf, and corners with 3 Hf (Hf–N–Hf 154 to 173°).", "Another structure of this formula, one from the Materials Project in space group Pnma, lies 1 meV per atom above the crystal, which counts as a tie, and its volume is about 8% smaller.", "The relaxed crystal is itself among the listed phases, one from OQMD.", "No moments survive from a start with parallel spins.", "The band gap is indirect, from the zone-boundary point k = (1, 0, −0.5) to a point near k = (0.94, 0, −0.32). At their nearest, the two edges' k-points lie 0.21 Å⁻¹ apart. The least direct gap lies at the zone-boundary point k = (1, 0, −0.5). Here k is in the reciprocal axes of the conventional cell."]}, "run_times": {"relaxation_and_ground_state": ["The learned potential PET-MAD, first guess at the structure, which DFT may not use (7 atoms): 13 s on 4 vCPUs (AMD EPYC).", "r²SCAN single point, 3 runs (7 atoms): from 6 s (72 k-points) to 12 s (432 k-points) on 4 vCPUs (AMD EPYC), summing to 25 s.", "r²SCAN relaxation (7 atoms, 108 k-points, 6 steps): 6 s on 4 vCPUs (AMD EPYC).", "r²SCAN single point with band energies, 3 runs (7 atoms, 108 k-points): from 7 s (bands at 41 k-points) to 13 s (bands at 198 k-points) on 4 vCPUs (AMD EPYC), summing to 29 s.", "r²SCAN+SOC single point with band energies (7 atoms, 72 k-points, bands at 11 k-points): 7 s on 4 vCPUs (AMD EPYC).", "Together these used 5.3 vCPU-minutes."]}}